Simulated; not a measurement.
{"material": "amorphous Al₀.₇Ga₀.₃O₁.₂₉N₀.₁₄ on 4H-SiC", "family": "amorphous insulators on GaN and silicon carbide", "design": {"channel": "4H-SiC", "host": "Al", "guest": "Ga", "share": 0.3, "nitrogen": 0.1}, "what": "one periodic stack of amorphous Al₀.₇Ga₀.₃O₁.₂₉N₀.₁₄ and 4H-SiC(0001), with two interfaces", "formula": "Al35Ga15C120H24N8O75Si120", "method": "Quenched from the melt with the learned potential PET-MAD, and partly relaxed in r²SCAN with the channel's inner planes held. The barriers use this stack's line-up, HSE06 edges for the channel, and dielectric-dependent PBE0 edges for the vibrating glass. The channel is two mirrored halves, whose backs are capped with hydrogen and face each other across a gap.", "check_against_measurements": {"summary": "Barriers for holes were compared with 18 photoemission values from three groups, mostly of simple oxides on GaN. A change of insulator within one group's values was 0.63 eV off, against 1.03 eV for predicting no change, but among the metal oxides alone it was hardly better than predicting no change. Barriers for electrons failed the same check (1.6 eV off, no better than no change), and oxynitrides, the interface's own dipole and the other properties are unchecked.", "properties": {"barrier for holes": {"bar": "missed, with an error in a change of 0.63 eV, where 0.5 was allowed and predicting no change gives 1.03", "least_change_taken_as_resolved": "0.65 eV"}}, "failed": {"barrier for electrons": "an error in a change of 1.63 eV, against a bar of 0.50 and 1.60 for predicting no change"}}, "known_limit": "Against 12 measured cases on GaN and SiC, ten of this method's conduction edges were within about 0.8 eV, as often high as low. MgO's was about 3 eV too low, and that of an oxide of Al and Ti 1.5 eV too high. So a change in the barrier for electrons between insulators was no better than predicting none.", "caveats": ["By our own rule, a cell is partly crystallised if its cations' strongest Bragg peak is over half a perfect crystal's. Glassy ones have 0.15 to 0.4 of it, and some lie between.", "The hybrid's gaps of these glasses can miss those of real films by about 2 eV either way. Silica's is 9.9 eV against a measured 8.9 (Afanas'ev and Stesmans, 2000), and MgO's barriers on GaN are 2.3 eV for holes and 0.1 for electrons, against a measured 1.2 and 2.8 (Supardan and colleagues, 2019)."], "against_photoemission": "This very pair wasn't compared. In the check's Al₂O₃ on 4H-SiC, the insulator's conduction edge over the channel's valence edge is 0.82 eV below one group's measured value, and the barrier for holes is 0.71 eV above one group's measured value. Nitrogen moves the valence edge, and this design may miss by another amount.", "quench_ps": 13.8, "partly_crystallised": false, "strongest_bragg_peak_of_the_cations": 0.199, "barriers_ev": {"electrons": -0.282, "holes": 2.652}, "r2scan_gap_at_one_k_point_ev": 2.211, "largest_force_left_ev_angstrom": 0.067, "structure_from_learned_potential": {"lattice_angstrom": [[9.228, 5.328, 0.0], [-9.228, 5.328, 0.0], [0.0, 0.0, 45.182]], "sites_fractional": [["Si", 0.9976, 0.5028, 0.6082], ["Si", 0.1621, 0.8347, 0.6062], ["Si", 0.9968, 0.9999, 0.6054], ["Si", 0.164, 0.3346, 0.6076], ["Si", 0.334, 0.6709, 0.606], ["Si", 0.3259, 0.1665, 0.6082], ["Si", 0.499, 0.5029, 0.6061], ["Si", 0.6647, 0.8395, 0.6075], ["Si", 0.4968, 0.0052, 0.6075], ["Si", 0.6669, 0.3372, 0.6075], ["Si", 0.8314, 0.6693, 0.6072], ["Si", 0.8346, 0.1711, 0.6076], ["C", 0.1643, 0.6688, 0.5929], ["C", 0.3297, 0.0021, 0.5933], ["C", 0.1638, 0.1684, 0.593], ["C", 0.3306, 0.5007, 0.5928], ["C", 0.4994, 0.8392, 0.5929], ["C", 0.4967, 0.3318, 0.5939], ["C", 0.6664, 0.6717, 0.5932], ["C", 0.8328, 0.0039, 0.5925], ["C", 0.6661, 0.1695, 0.5936], ["C", 0.8312, 0.503, 0.5931], ["C", 0.9968, 0.8341, 0.5923], ["C", 0.9996, 0.337, 0.5933], ["Si", 0.1658, 0.6666, 0.5511], ["Si", 0.3329, 0.0005, 0.5512], ["Si", 0.1663, 0.1673, 0.551], ["Si", 0.3324, 0.4998, 0.551], ["Si", 0.5001, 0.8347, 0.5511], ["Si", 0.4992, 0.3324, 0.5515], ["Si", 0.6669, 0.6679, 0.5512], ["Si", 0.8331, 0.0008, 0.5509], ["Si", 0.6667, 0.167, 0.5514], ["Si", 0.8329, 0.5004, 0.5512], ["Si", 0.9992, 0.8331, 0.5506], ["Si", 1.0, 0.334, 0.5514], ["C", 0.1667, 0.5, 0.537], ["C", 0.3333, 0.8333, 0.537], ["C", 0.1667, 1.0, 0.537], ["C", 0.3333, 0.3333, 0.537], ["C", 0.5, 0.6667, 0.537], ["C", 0.5, 0.1667, 0.537], ["C", 0.6667, 0.5, 0.537], ["C", 0.8333, 0.8333, 0.537], ["C", 0.6667, 1.0, 0.537], ["C", 0.8333, 0.3333, 0.537], ["C", 0.0, 0.6667, 0.537], ["C", 0.0, 0.1667, 0.537], ["Si", 0.1667, 0.5, 0.4951], ["Si", 0.3333, 0.8333, 0.4951], ["Si", 0.1667, 1.0, 0.4951], ["Si", 0.3333, 0.3333, 0.4951], ["Si", 0.5, 0.6667, 0.4951], ["Si", 0.5, 0.1667, 0.4951], ["Si", 0.6667, 0.5, 0.4951], ["Si", 0.8333, 0.8333, 0.4951], ["Si", 0.6667, 1.0, 0.4951], ["Si", 0.8333, 0.3333, 0.4951], ["Si", 0.0, 0.6667, 0.4951], ["Si", 0.0, 0.1667, 0.4951], ["C", 0.1667, 0.6667, 0.4811], ["C", 0.3333, 0.0, 0.4811], ["C", 0.1667, 0.1667, 0.4811], ["C", 0.3333, 0.5, 0.4811], ["C", 0.5, 0.8333, 0.4811], ["C", 0.5, 0.3333, 0.4811], ["C", 0.6667, 0.6667, 0.4811], ["C", 0.8333, 0.0, 0.4811], ["C", 0.6667, 0.1667, 0.4811], ["C", 0.8333, 0.5, 0.4811], ["C", 0.0, 0.8333, 0.4811], ["C", 0.0, 0.3333, 0.4811], ["Si", 0.1667, 0.6667, 0.4393], ["Si", 0.3333, 0.0, 0.4393], ["Si", 0.1667, 0.1667, 0.4393], ["Si", 0.3333, 0.5, 0.4393], ["Si", 0.5, 0.8333, 0.4393], ["Si", 0.5, 0.3333, 0.4393], ["Si", 0.6667, 0.6667, 0.4393], ["Si", 0.8333, 0.0, 0.4393], ["Si", 0.6667, 0.1667, 0.4393], ["Si", 0.8333, 0.5, 0.4393], ["Si", 0.0, 0.8333, 0.4393], ["Si", 0.0, 0.3333, 0.4393], ["C", 1.0, 0.5, 0.4255], ["C", 0.1667, 0.8333, 0.4255], ["C", 0.0, 0.0, 0.4255], ["C", 0.1667, 0.3333, 0.4255], ["C", 0.3333, 0.6667, 0.4255], ["C", 0.3333, 0.1667, 0.4255], ["C", 0.5, 0.5, 0.4255], ["C", 0.6667, 0.8333, 0.4255], ["C", 0.5, 1.0, 0.4255], ["C", 0.6667, 0.3333, 0.4255], ["C", 0.8333, 0.6667, 0.4255], ["C", 0.8333, 0.1667, 0.4255], ["Si", 1.0, 0.5, 0.3836], ["Si", 0.1667, 0.8333, 0.3836], ["Si", 0.0, 0.0, 0.3836], ["Si", 0.1667, 0.3333, 0.3836], ["Si", 0.3333, 0.6667, 0.3836], ["Si", 0.3333, 0.1667, 0.3836], ["Si", 0.5, 0.5, 0.3836], ["Si", 0.6667, 0.8333, 0.3836], ["Si", 0.5, 1.0, 0.3836], ["Si", 0.6667, 0.3333, 0.3836], ["Si", 0.8333, 0.6667, 0.3836], ["Si", 0.8333, 0.1667, 0.3836], ["C", 0.1667, 0.6667, 0.3697], ["C", 0.3333, 0.0, 0.3697], ["C", 0.1667, 0.1667, 0.3697], ["C", 0.3333, 0.5, 0.3697], ["C", 0.5, 0.8333, 0.3697], ["C", 0.5, 0.3333, 0.3697], ["C", 0.6667, 0.6667, 0.3697], ["C", 0.8333, 0.0, 0.3697], ["C", 0.6667, 0.1667, 0.3697], ["C", 0.8333, 0.5, 0.3697], ["C", 0.0, 0.8333, 0.3697], ["C", 0.0, 0.3333, 0.3697], ["H", 0.1667, 0.6667, 0.346], ["H", 0.3333, 0.0, 0.346], ["H", 0.1667, 0.1667, 0.346], ["H", 0.3333, 0.5, 0.346], ["H", 0.5, 0.8333, 0.346], ["H", 0.5, 0.3333, 0.346], ["H", 0.6667, 0.6667, 0.346], ["H", 0.8333, 0.0, 0.346], ["H", 0.6667, 0.1667, 0.346], ["H", 0.8333, 0.5, 0.346], ["H", 0.0, 0.8333, 0.346], ["H", 0.0, 0.3333, 0.346], ["Si", 0.0009, 0.5038, 0.9986], ["Si", 0.1646, 0.8336, 0.9984], ["Si", 0.0031, 0.0057, 0.002], ["Si", 0.1734, 0.3395, 0.0013], ["Si", 0.334, 0.6697, 0.9997], ["Si", 0.338, 0.1703, 0.0023], ["Si", 0.5077, 0.509, 0.0007], ["Si", 0.6695, 0.8416, 0.9982], ["Si", 0.5001, 0.002, 0.9977], ["Si", 0.6688, 0.3349, 0.9996], ["Si", 0.8328, 0.6673, 0.0015], ["Si", 0.8356, 0.166, 0.9975], ["C", 0.1676, 0.6694, 0.0134], ["C", 0.3328, 0.0005, 0.0133], ["C", 0.1709, 0.1712, 0.0148], ["C", 0.3379, 0.5046, 0.0144], ["C", 0.5015, 0.8367, 0.0127], ["C", 0.5032, 0.3388, 0.0141], ["C", 0.6702, 0.6742, 0.0139], ["C", 0.8354, 0.0025, 0.0141], ["C", 0.6692, 0.1679, 0.0129], ["C", 0.8343, 0.5013, 0.0141], ["C", 0.0006, 0.8362, 0.0138], ["C", 0.0028, 0.3362, 0.012], ["Si", 0.1669, 0.6673, 0.0552], ["Si", 0.3334, 0.9994, 0.0554], ["Si", 0.1674, 0.1676, 0.0565], ["Si", 0.3341, 0.501, 0.056], ["Si", 0.5005, 0.8344, 0.055], ["Si", 0.5008, 0.3344, 0.056], ["Si", 0.6673, 0.6684, 0.0558], ["Si", 0.8328, 1.0, 0.0557], ["Si", 0.6673, 0.1665, 0.0548], ["Si", 0.8335, 0.4998, 0.0557], ["Si", 0.0002, 0.8337, 0.0558], ["Si", 0.9999, 0.3338, 0.055], ["C", 0.1667, 0.5, 0.0695], ["C", 0.3333, 0.8333, 0.0695], ["C", 0.1667, 1.0, 0.0695], ["C", 0.3333, 0.3333, 0.0695], ["C", 0.5, 0.6667, 0.0695], ["C", 0.5, 0.1667, 0.0695], ["C", 0.6667, 0.5, 0.0695], ["C", 0.8333, 0.8333, 0.0695], ["C", 0.6667, 1.0, 0.0695], ["C", 0.8333, 0.3333, 0.0695], ["C", 0.0, 0.6667, 0.0695], ["C", 0.0, 0.1667, 0.0695], ["Si", 0.1667, 0.5, 0.1115], ["Si", 0.3333, 0.8333, 0.1115], ["Si", 0.1667, 1.0, 0.1115], ["Si", 0.3333, 0.3333, 0.1115], ["Si", 0.5, 0.6667, 0.1115], ["Si", 0.5, 0.1667, 0.1115], ["Si", 0.6667, 0.5, 0.1115], ["Si", 0.8333, 0.8333, 0.1115], ["Si", 0.6667, 1.0, 0.1115], ["Si", 0.8333, 0.3333, 0.1115], ["Si", 0.0, 0.6667, 0.1115], ["Si", 0.0, 0.1667, 0.1115], ["C", 0.1667, 0.6667, 0.1254], ["C", 0.3333, 0.0, 0.1254], ["C", 0.1667, 0.1667, 0.1254], ["C", 0.3333, 0.5, 0.1254], ["C", 0.5, 0.8333, 0.1254], ["C", 0.5, 0.3333, 0.1254], ["C", 0.6667, 0.6667, 0.1254], ["C", 0.8333, 0.0, 0.1254], ["C", 0.6667, 0.1667, 0.1254], ["C", 0.8333, 0.5, 0.1254], ["C", 0.0, 0.8333, 0.1254], ["C", 0.0, 0.3333, 0.1254], ["Si", 0.1667, 0.6667, 0.1672], ["Si", 0.3333, 0.0, 0.1672], ["Si", 0.1667, 0.1667, 0.1672], ["Si", 0.3333, 0.5, 0.1672], ["Si", 0.5, 0.8333, 0.1672], ["Si", 0.5, 0.3333, 0.1672], ["Si", 0.6667, 0.6667, 0.1672], ["Si", 0.8333, 0.0, 0.1672], ["Si", 0.6667, 0.1667, 0.1672], ["Si", 0.8333, 0.5, 0.1672], ["Si", 0.0, 0.8333, 0.1672], ["Si", 0.0, 0.3333, 0.1672], ["C", 1.0, 0.5, 0.181], ["C", 0.1667, 0.8333, 0.181], ["C", 0.0, 0.0, 0.181], ["C", 0.1667, 0.3333, 0.181], ["C", 0.3333, 0.6667, 0.181], ["C", 0.3333, 0.1667, 0.181], ["C", 0.5, 0.5, 0.181], ["C", 0.6667, 0.8333, 0.181], ["C", 0.5, 1.0, 0.181], ["C", 0.6667, 0.3333, 0.181], ["C", 0.8333, 0.6667, 0.181], ["C", 0.8333, 0.1667, 0.181], ["Si", 1.0, 0.5, 0.2229], ["Si", 0.1667, 0.8333, 0.2229], ["Si", 0.0, 0.0, 0.2229], ["Si", 0.1667, 0.3333, 0.2229], ["Si", 0.3333, 0.6667, 0.2229], ["Si", 0.3333, 0.1667, 0.2229], ["Si", 0.5, 0.5, 0.2229], ["Si", 0.6667, 0.8333, 0.2229], ["Si", 0.5, 1.0, 0.2229], ["Si", 0.6667, 0.3333, 0.2229], ["Si", 0.8333, 0.6667, 0.2229], ["Si", 0.8333, 0.1667, 0.2229], ["C", 0.1667, 0.6667, 0.2369], ["C", 0.3333, 0.0, 0.2369], ["C", 0.1667, 0.1667, 0.2369], ["C", 0.3333, 0.5, 0.2369], ["C", 0.5, 0.8333, 0.2369], ["C", 0.5, 0.3333, 0.2369], ["C", 0.6667, 0.6667, 0.2369], ["C", 0.8333, 0.0, 0.2369], ["C", 0.6667, 0.1667, 0.2369], ["C", 0.8333, 0.5, 0.2369], ["C", 0.0, 0.8333, 0.2369], ["C", 0.0, 0.3333, 0.2369], ["H", 0.1667, 0.6667, 0.2606], ["H", 0.3333, 0.0, 0.2606], ["H", 0.1667, 0.1667, 0.2606], ["H", 0.3333, 0.5, 0.2606], ["H", 0.5, 0.8333, 0.2606], ["H", 0.5, 0.3333, 0.2606], ["H", 0.6667, 0.6667, 0.2606], ["H", 0.8333, 0.0, 0.2606], ["H", 0.6667, 0.1667, 0.2606], ["H", 0.8333, 0.5, 0.2606], ["H", 0.0, 0.8333, 0.2606], ["H", 0.0, 0.3333, 0.2606], ["Al", 0.4251, 0.2483, 0.7233], ["Al", 0.8217, 0.1514, 0.8823], ["O", 0.647, 0.8313, 0.7425], ["O", 0.2751, 0.121, 0.7477], ["O", 0.1347, 0.8171, 0.9629], ["O", 0.3266, 0.6086, 0.7504], ["O", 0.6726, 0.5015, 0.6925], ["O", 0.8774, 0.852, 0.925], ["O", 0.4903, 0.611, 0.7921], ["O", 0.8297, 0.6176, 0.8594], ["O", 0.8199, 0.8032, 0.8213], ["O", 0.4871, 0.2298, 0.9105], ["O", 0.0063, 0.2353, 0.8613], ["O", 0.506, 0.5069, 0.6409], ["O", 0.419, 0.98, 0.8708], ["O", 0.621, 0.0029, 0.696], ["O", 0.6473, 0.326, 0.964], ["O", 0.948, 0.6437, 0.9083], ["Al", 0.3828, 0.3125, 0.8979], ["Ga", 0.1904, 0.6424, 0.6641], ["Al", 0.1852, 0.175, 0.9492], ["O", 0.1516, 0.3178, 0.6446], ["Al", 0.7697, 0.3165, 0.7303], ["O", 0.1477, 0.3482, 0.7477], ["Al", 0.3883, 0.6402, 0.8201], ["O", 0.9588, 0.6702, 0.6919], ["O", 0.4907, 0.0311, 0.6441], ["O", 0.9765, 0.0263, 0.7415], ["O", 0.2068, 0.3428, 0.9639], ["O", 0.4128, 0.1036, 0.6973], ["Al", 0.7949, 0.6286, 0.8217], ["O", 0.58, 0.2089, 0.7357], ["Al", 0.3303, 0.3264, 0.8387], ["Ga", 0.6986, 0.5602, 0.7311], ["Ga", 0.5261, 0.8848, 0.8744], ["Al", 0.5017, 0.4597, 0.7838], ["Al", 0.015, 0.9139, 0.8315], ["O", 0.45, 0.9176, 0.7513], ["N", 0.6768, 0.1821, 0.7979], ["Al", 0.9606, 0.8235, 0.6707], ["N", 0.8398, 0.1715, 0.6465], ["O", 0.9923, 0.5169, 0.963], ["O", 0.9722, 0.9264, 0.8696], ["Al", 0.3256, 0.0322, 0.8447], ["O", 0.5118, 0.218, 0.8499], ["O", 0.8062, 0.7153, 0.7584], ["O", 0.2366, 0.1501, 0.8561], ["Al", 0.7089, 0.7048, 0.9423], ["O", 0.2634, 0.4478, 0.8345], ["O", 0.0925, 0.031, 0.8024], ["Al", 0.1857, 0.199, 0.6711], ["O", 0.8258, 0.6576, 0.9645], ["O", 0.7775, 0.3023, 0.8796], ["O", 0.9528, 0.6505, 0.8028], ["O", 0.2713, 0.8122, 0.6918], ["Al", 0.3538, 0.5152, 0.9483], ["O", 0.6783, 0.8661, 0.6431], ["Al", 0.112, 0.9816, 0.7294], ["O", 0.8445, 0.6715, 0.6441], ["O", 0.4586, 0.4224, 0.8662], ["Al", 0.571, 0.1672, 0.8836], ["O", 0.9861, 0.9881, 0.6428], ["Al", 0.076, 0.3877, 0.837], ["Ga", 0.6876, 0.8815, 0.8245], ["Al", 0.1532, 0.4961, 0.77], ["O", 0.12, 0.9919, 0.6898], ["N", 0.5151, 0.7274, 0.8512], ["O", 0.1526, 0.8404, 0.6429], ["Al", 0.4984, 0.0271, 0.719], ["Ga", 0.5067, 0.6127, 0.8848], ["O", 0.4932, 0.7776, 0.9092], ["Al", 0.8644, 0.0049, 0.9422], ["O", 0.3434, 0.6822, 0.6415], ["O", 0.226, 0.6363, 0.8061], ["O", 0.0237, 0.0391, 0.9652], ["O", 0.805, 0.9981, 0.7907], ["Al", 0.5024, 0.1761, 0.9476], ["O", 0.5194, 0.536, 0.9638], ["Al", 0.4818, 0.7637, 0.7627], ["Ga", 0.4962, 0.4831, 0.6792], ["Ga", 0.2994, 0.9804, 0.6676], ["O", 0.2963, 0.1506, 0.645], ["O", 0.0691, 0.5849, 0.7541], ["O", 0.2016, 0.1802, 0.9109], ["Ga", 0.2846, 0.4839, 0.7157], ["O", 0.0167, 0.3546, 0.7993], ["Ga", 0.6727, 0.1668, 0.664], ["Al", 0.8172, 0.8924, 0.7602], ["O", 0.6469, 0.4713, 0.8073], ["Al", 0.0027, 0.3467, 0.6691], ["O", 0.0818, 0.8164, 0.7428], ["O", 0.7138, 0.0142, 0.8549], ["Al", 0.9877, 0.6636, 0.9468], ["N", 0.4926, 0.0075, 0.9601], ["O", 0.5159, 0.4238, 0.747], ["O", 0.8079, 0.4839, 0.7464], ["Al", 0.8649, 0.7532, 0.8919], ["O", 0.8562, 0.2195, 0.7443], ["N", 0.3311, 0.3292, 0.6986], ["Ga", 0.8466, 0.1915, 0.786], ["O", 0.822, 0.8747, 0.6887], ["O", 0.3388, 0.1739, 0.9644], ["O", 0.0415, 0.529, 0.8515], ["Al", 0.1054, 0.6792, 0.8247], ["Al", 0.8421, 0.0055, 0.6602], ["O", 0.3652, 0.2989, 0.8012], ["O", 0.8436, 0.1453, 0.9623], ["Al", 0.0033, 0.201, 0.7297], ["Al", 0.0593, 0.1128, 0.8822], ["O", 0.6407, 0.064, 0.9056], ["Ga", 0.6298, 0.8256, 0.6993], ["O", 0.919, 0.1032, 0.9078], ["N", 0.6794, 0.8525, 0.9591], ["O", 0.3321, 0.6516, 0.9637], ["Ga", 0.1155, 0.6736, 0.7158], ["O", 0.0155, 0.1926, 0.6904], ["O", 0.3706, 0.4668, 0.9126], ["O", 0.8092, 0.3321, 0.6914], ["O", 0.1501, 0.854, 0.8392], ["O", 0.6841, 0.3434, 0.6444], ["Al", 0.951, 0.656, 0.7623], ["Al", 0.8314, 0.5077, 0.6682], ["Ga", 0.5071, 0.0147, 0.7873], ["Ga", 0.6195, 0.2898, 0.8171], ["N", 0.9972, 0.5026, 0.6463], ["O", 0.5104, 0.8464, 0.8008], ["O", 0.3633, 0.0448, 0.8045], ["O", 0.4902, 0.6339, 0.6996], ["Al", 0.5619, 0.9166, 0.9367], ["Al", 0.2605, 0.1162, 0.7866], ["O", 0.6714, 0.6389, 0.9046], ["Ga", 0.8939, 0.5032, 0.8782], ["N", 0.1372, 0.5063, 0.6961]]}, "structure_after_r2scan": {"lattice_angstrom": [[9.228, 5.328, 0.0], [-9.228, 5.328, 0.0], [0.0, 0.0, 45.182]], "sites_fractional": [["Si", 0.9978, 0.499, 0.6079], ["Si", 0.1611, 0.8318, 0.606], ["Si", 0.9969, 0.9974, 0.6052], ["Si", 0.1637, 0.3308, 0.6074], ["Si", 0.3343, 0.6683, 0.6059], ["Si", 0.3262, 0.1633, 0.6079], ["Si", 0.4985, 0.4997, 0.6062], ["Si", 0.6651, 0.8364, 0.6074], ["Si", 0.4963, 0.0016, 0.607], ["Si", 0.6667, 0.3342, 0.6071], ["Si", 0.8308, 0.6655, 0.6068], ["Si", 0.8338, 0.1668, 0.6071], ["C", 0.1642, 0.6664, 0.593], ["C", 0.3293, 0.999, 0.5932], ["C", 0.164, 0.1656, 0.5929], ["C", 0.3304, 0.498, 0.5929], ["C", 0.4997, 0.8364, 0.5929], ["C", 0.4968, 0.3295, 0.5939], ["C", 0.6656, 0.6684, 0.5933], ["C", 0.8327, 0.0007, 0.5923], ["C", 0.6657, 0.1666, 0.5934], ["C", 0.8315, 0.4999, 0.5929], ["C", 0.9962, 0.8316, 0.5922], ["C", 0.9993, 0.3336, 0.5931], ["Si", 0.1659, 0.6663, 0.5511], ["Si", 0.3328, 0.9998, 0.5511], ["Si", 0.1664, 0.1668, 0.5509], ["Si", 0.3323, 0.4992, 0.5511], ["Si", 0.5003, 0.8342, 0.5511], ["Si", 0.4992, 0.332, 0.5514], ["Si", 0.6668, 0.6674, 0.5513], ["Si", 0.8332, 0.0002, 0.5508], ["Si", 0.6666, 0.1665, 0.5512], ["Si", 0.833, 0.4999, 0.5511], ["Si", 0.999, 0.8326, 0.5506], ["Si", 0.0, 0.3334, 0.5512], ["C", 0.1667, 0.5, 0.537], ["C", 0.3333, 0.8333, 0.537], ["C", 0.1667, 1.0, 0.537], ["C", 0.3333, 0.3333, 0.537], ["C", 0.5, 0.6667, 0.537], ["C", 0.5, 0.1667, 0.537], ["C", 0.6667, 0.5, 0.537], ["C", 0.8333, 0.8333, 0.537], ["C", 0.6667, 1.0, 0.537], ["C", 0.8333, 0.3333, 0.537], ["C", 0.0, 0.6667, 0.537], ["C", 0.0, 0.1667, 0.537], ["Si", 0.1667, 0.5, 0.4951], ["Si", 0.3333, 0.8333, 0.4951], ["Si", 0.1667, 1.0, 0.4951], ["Si", 0.3333, 0.3333, 0.4951], ["Si", 0.5, 0.6667, 0.4951], ["Si", 0.5, 0.1667, 0.4951], ["Si", 0.6667, 0.5, 0.4951], ["Si", 0.8333, 0.8333, 0.4951], ["Si", 0.6667, 1.0, 0.4951], ["Si", 0.8333, 0.3333, 0.4951], ["Si", 0.0, 0.6667, 0.4951], ["Si", 0.0, 0.1667, 0.4951], ["C", 0.1667, 0.6667, 0.4811], ["C", 0.3333, 0.0, 0.4811], ["C", 0.1667, 0.1667, 0.4811], ["C", 0.3333, 0.5, 0.4811], ["C", 0.5, 0.8333, 0.4811], ["C", 0.5, 0.3333, 0.4811], ["C", 0.6667, 0.6667, 0.4811], ["C", 0.8333, 0.0, 0.4811], ["C", 0.6667, 0.1667, 0.4811], ["C", 0.8333, 0.5, 0.4811], ["C", 0.0, 0.8333, 0.4811], ["C", 0.0, 0.3333, 0.4811], ["Si", 0.1667, 0.6667, 0.4393], ["Si", 0.3333, 0.0, 0.4393], ["Si", 0.1667, 0.1667, 0.4393], ["Si", 0.3333, 0.5, 0.4393], ["Si", 0.5, 0.8333, 0.4393], ["Si", 0.5, 0.3333, 0.4393], ["Si", 0.6667, 0.6667, 0.4393], ["Si", 0.8333, 0.0, 0.4393], ["Si", 0.6667, 0.1667, 0.4393], ["Si", 0.8333, 0.5, 0.4393], ["Si", 0.0, 0.8333, 0.4393], ["Si", 0.0, 0.3333, 0.4393], ["C", 1.0, 0.5, 0.4255], ["C", 0.1667, 0.8333, 0.4255], ["C", 0.0, 0.0, 0.4255], ["C", 0.1667, 0.3333, 0.4255], ["C", 0.3333, 0.6667, 0.4255], ["C", 0.3333, 0.1667, 0.4255], ["C", 0.5, 0.5, 0.4255], ["C", 0.6667, 0.8333, 0.4255], ["C", 0.5, 1.0, 0.4255], ["C", 0.6667, 0.3333, 0.4255], ["C", 0.8333, 0.6667, 0.4255], ["C", 0.8333, 0.1667, 0.4255], ["Si", 1.0, 0.5, 0.3836], ["Si", 0.1667, 0.8333, 0.3836], ["Si", 0.0, 0.0, 0.3836], ["Si", 0.1667, 0.3333, 0.3836], ["Si", 0.3333, 0.6667, 0.3836], ["Si", 0.3333, 0.1667, 0.3836], ["Si", 0.5, 0.5, 0.3836], ["Si", 0.6667, 0.8333, 0.3836], ["Si", 0.5, 1.0, 0.3836], ["Si", 0.6667, 0.3333, 0.3836], ["Si", 0.8333, 0.6667, 0.3836], ["Si", 0.8333, 0.1667, 0.3836], ["C", 0.1667, 0.6667, 0.3697], ["C", 0.3333, 0.0, 0.3697], ["C", 0.1667, 0.1667, 0.3697], ["C", 0.3333, 0.5, 0.3697], ["C", 0.5, 0.8333, 0.3697], ["C", 0.5, 0.3333, 0.3697], ["C", 0.6667, 0.6667, 0.3697], ["C", 0.8333, 0.0, 0.3697], ["C", 0.6667, 0.1667, 0.3697], ["C", 0.8333, 0.5, 0.3697], ["C", 0.0, 0.8333, 0.3697], ["C", 0.0, 0.3333, 0.3697], ["H", 0.1667, 0.6667, 0.346], ["H", 0.3333, 0.0, 0.346], ["H", 0.1667, 0.1667, 0.346], ["H", 0.3333, 0.5, 0.346], ["H", 0.5, 0.8333, 0.346], ["H", 0.5, 0.3333, 0.346], ["H", 0.6667, 0.6667, 0.346], ["H", 0.8333, 0.0, 0.346], ["H", 0.6667, 0.1667, 0.346], ["H", 0.8333, 0.5, 0.346], ["H", 0.0, 0.8333, 0.346], ["H", 0.0, 0.3333, 0.346], ["Si", 0.0003, 0.5002, 0.9987], ["Si", 0.1634, 0.8299, 0.9982], ["Si", 0.0026, 0.0019, 0.0019], ["Si", 0.1724, 0.3358, 0.0011], ["Si", 0.3329, 0.6659, 0.9995], ["Si", 0.3372, 0.1671, 0.002], ["Si", 0.5074, 0.5057, 0.0008], ["Si", 0.6691, 0.8376, 0.9983], ["Si", 0.4996, 0.9978, 0.9977], ["Si", 0.6676, 0.331, 0.9994], ["Si", 0.8322, 0.6633, 0.0016], ["Si", 0.8358, 0.1626, 0.9973], ["C", 0.1675, 0.6666, 0.0133], ["C", 0.3324, 0.9978, 0.013], ["C", 0.1703, 0.1681, 0.0145], ["C", 0.3372, 0.5013, 0.0142], ["C", 0.5007, 0.8329, 0.0127], ["C", 0.5024, 0.3358, 0.0139], ["C", 0.67, 0.6709, 0.014], ["C", 0.8352, 0.9995, 0.0141], ["C", 0.6692, 0.1648, 0.0127], ["C", 0.8334, 0.4976, 0.0141], ["C", 0.9999, 0.8332, 0.0137], ["C", 0.0023, 0.3331, 0.0119], ["Si", 0.1669, 0.6669, 0.0552], ["Si", 0.3331, 0.9988, 0.0553], ["Si", 0.1673, 0.167, 0.0564], ["Si", 0.3339, 0.5003, 0.0559], ["Si", 0.5003, 0.8337, 0.055], ["Si", 0.5006, 0.3339, 0.0559], ["Si", 0.6673, 0.668, 0.0558], ["Si", 0.8327, 0.9994, 0.0556], ["Si", 0.6675, 0.166, 0.0548], ["Si", 0.8332, 0.4989, 0.0557], ["Si", 0.9999, 0.8331, 0.0557], ["Si", 0.9999, 0.3333, 0.0549], ["C", 0.1667, 0.5, 0.0695], ["C", 0.3333, 0.8333, 0.0695], ["C", 0.1667, 1.0, 0.0695], ["C", 0.3333, 0.3333, 0.0695], ["C", 0.5, 0.6667, 0.0695], ["C", 0.5, 0.1667, 0.0695], ["C", 0.6667, 0.5, 0.0695], ["C", 0.8333, 0.8333, 0.0695], ["C", 0.6667, 1.0, 0.0695], ["C", 0.8333, 0.3333, 0.0695], ["C", 0.0, 0.6667, 0.0695], ["C", 0.0, 0.1667, 0.0695], ["Si", 0.1667, 0.5, 0.1115], ["Si", 0.3333, 0.8333, 0.1115], ["Si", 0.1667, 1.0, 0.1115], ["Si", 0.3333, 0.3333, 0.1115], ["Si", 0.5, 0.6667, 0.1115], ["Si", 0.5, 0.1667, 0.1115], ["Si", 0.6667, 0.5, 0.1115], ["Si", 0.8333, 0.8333, 0.1115], ["Si", 0.6667, 1.0, 0.1115], ["Si", 0.8333, 0.3333, 0.1115], ["Si", 0.0, 0.6667, 0.1115], ["Si", 0.0, 0.1667, 0.1115], ["C", 0.1667, 0.6667, 0.1254], ["C", 0.3333, 0.0, 0.1254], ["C", 0.1667, 0.1667, 0.1254], ["C", 0.3333, 0.5, 0.1254], ["C", 0.5, 0.8333, 0.1254], ["C", 0.5, 0.3333, 0.1254], ["C", 0.6667, 0.6667, 0.1254], ["C", 0.8333, 0.0, 0.1254], ["C", 0.6667, 0.1667, 0.1254], ["C", 0.8333, 0.5, 0.1254], ["C", 0.0, 0.8333, 0.1254], ["C", 0.0, 0.3333, 0.1254], ["Si", 0.1667, 0.6667, 0.1672], ["Si", 0.3333, 0.0, 0.1672], ["Si", 0.1667, 0.1667, 0.1672], ["Si", 0.3333, 0.5, 0.1672], ["Si", 0.5, 0.8333, 0.1672], ["Si", 0.5, 0.3333, 0.1672], ["Si", 0.6667, 0.6667, 0.1672], ["Si", 0.8333, 0.0, 0.1672], ["Si", 0.6667, 0.1667, 0.1672], ["Si", 0.8333, 0.5, 0.1672], ["Si", 0.0, 0.8333, 0.1672], ["Si", 0.0, 0.3333, 0.1672], ["C", 1.0, 0.5, 0.181], ["C", 0.1667, 0.8333, 0.181], ["C", 0.0, 0.0, 0.181], ["C", 0.1667, 0.3333, 0.181], ["C", 0.3333, 0.6667, 0.181], ["C", 0.3333, 0.1667, 0.181], ["C", 0.5, 0.5, 0.181], ["C", 0.6667, 0.8333, 0.181], ["C", 0.5, 1.0, 0.181], ["C", 0.6667, 0.3333, 0.181], ["C", 0.8333, 0.6667, 0.181], ["C", 0.8333, 0.1667, 0.181], ["Si", 1.0, 0.5, 0.2229], ["Si", 0.1667, 0.8333, 0.2229], ["Si", 0.0, 0.0, 0.2229], ["Si", 0.1667, 0.3333, 0.2229], ["Si", 0.3333, 0.6667, 0.2229], ["Si", 0.3333, 0.1667, 0.2229], ["Si", 0.5, 0.5, 0.2229], ["Si", 0.6667, 0.8333, 0.2229], ["Si", 0.5, 1.0, 0.2229], ["Si", 0.6667, 0.3333, 0.2229], ["Si", 0.8333, 0.6667, 0.2229], ["Si", 0.8333, 0.1667, 0.2229], ["C", 0.1667, 0.6667, 0.2369], ["C", 0.3333, 0.0, 0.2369], ["C", 0.1667, 0.1667, 0.2369], ["C", 0.3333, 0.5, 0.2369], ["C", 0.5, 0.8333, 0.2369], ["C", 0.5, 0.3333, 0.2369], ["C", 0.6667, 0.6667, 0.2369], ["C", 0.8333, 0.0, 0.2369], ["C", 0.6667, 0.1667, 0.2369], ["C", 0.8333, 0.5, 0.2369], ["C", 0.0, 0.8333, 0.2369], ["C", 0.0, 0.3333, 0.2369], ["H", 0.1667, 0.6667, 0.2606], ["H", 0.3333, 0.0, 0.2606], ["H", 0.1667, 0.1667, 0.2606], ["H", 0.3333, 0.5, 0.2606], ["H", 0.5, 0.8333, 0.2606], ["H", 0.5, 0.3333, 0.2606], ["H", 0.6667, 0.6667, 0.2606], ["H", 0.8333, 0.0, 0.2606], ["H", 0.6667, 0.1667, 0.2606], ["H", 0.8333, 0.5, 0.2606], ["H", 0.0, 0.8333, 0.2606], ["H", 0.0, 0.3333, 0.2606], ["Al", 0.4211, 0.2312, 0.7231], ["Al", 0.8163, 0.1315, 0.8817], ["O", 0.6461, 0.8109, 0.742], ["O", 0.2721, 0.1023, 0.7473], ["O", 0.132, 0.8109, 0.9627], ["O", 0.3238, 0.5891, 0.7504], ["O", 0.6706, 0.4899, 0.6922], ["O", 0.8725, 0.8385, 0.9248], ["O", 0.4857, 0.586, 0.7924], ["O", 0.8244, 0.5975, 0.8594], ["O", 0.814, 0.7813, 0.8215], ["O", 0.4842, 0.2136, 0.9103], ["O", 0.999, 0.2113, 0.8602], ["O", 0.5038, 0.5006, 0.6411], ["O", 0.4149, 0.9594, 0.8704], ["O", 0.6211, 0.9872, 0.6957], ["O", 0.6438, 0.3182, 0.9639], ["O", 0.9445, 0.6288, 0.9083], ["Al", 0.3827, 0.3002, 0.8992], ["Ga", 0.1897, 0.6287, 0.664], ["Al", 0.1825, 0.1688, 0.9488], ["O", 0.1488, 0.31, 0.6444], ["Al", 0.7676, 0.2997, 0.7299], ["O", 0.1412, 0.3292, 0.747], ["Al", 0.383, 0.6159, 0.8198], ["O", 0.957, 0.6586, 0.6914], ["O", 0.4905, 0.0254, 0.6439], ["O", 0.9729, 0.0083, 0.7409], ["O", 0.2064, 0.3374, 0.9636], ["O", 0.4136, 0.0893, 0.6971], ["Al", 0.7901, 0.6072, 0.8216], ["O", 0.579, 0.1924, 0.7356], ["Al", 0.3242, 0.3008, 0.8386], ["Ga", 0.6967, 0.5424, 0.7312], ["Ga", 0.5205, 0.8634, 0.8742], ["Al", 0.4972, 0.4357, 0.7838], ["Al", 0.0113, 0.893, 0.8315], ["O", 0.4508, 0.9, 0.7507], ["N", 0.6703, 0.1591, 0.7979], ["Al", 0.9637, 0.8143, 0.6698], ["N", 0.8389, 0.1651, 0.6461], ["O", 0.9917, 0.5108, 0.963], ["O", 0.9666, 0.9058, 0.8696], ["Al", 0.3185, 0.0086, 0.8448], ["O", 0.5039, 0.1961, 0.8498], ["O", 0.8048, 0.6967, 0.7585], ["O", 0.2248, 0.1216, 0.8543], ["Al", 0.7044, 0.694, 0.9424], ["O", 0.2573, 0.4223, 0.8339], ["O", 0.0844, 0.9991, 0.8005], ["Al", 0.1809, 0.1843, 0.6702], ["O", 0.8234, 0.65, 0.9646], ["O", 0.772, 0.2828, 0.8782], ["O", 0.9482, 0.6288, 0.8029], ["O", 0.2665, 0.7971, 0.6912], ["Al", 0.3537, 0.5105, 0.9483], ["O", 0.6811, 0.8633, 0.643], ["Al", 0.1089, 0.964, 0.729], ["O", 0.8449, 0.6647, 0.6436], ["O", 0.45, 0.3997, 0.8664], ["Al", 0.5653, 0.1473, 0.8835], ["O", 0.9891, 0.9878, 0.6427], ["Al", 0.0707, 0.3657, 0.8365], ["Ga", 0.6827, 0.8593, 0.8242], ["Al", 0.1493, 0.4769, 0.7697], ["O", 0.1204, 0.9804, 0.6896], ["N", 0.5081, 0.7053, 0.8511], ["O", 0.1479, 0.8368, 0.6428], ["Al", 0.5001, 0.0125, 0.7188], ["Ga", 0.503, 0.5936, 0.8845], ["O", 0.4889, 0.7617, 0.9097], ["Al", 0.8617, 0.9947, 0.9423], ["O", 0.3439, 0.6788, 0.6413], ["O", 0.2207, 0.613, 0.8062], ["O", 0.0225, 0.0313, 0.9648], ["O", 0.8004, 0.9776, 0.7903], ["Al", 0.5002, 0.1666, 0.9477], ["O", 0.5198, 0.5333, 0.9638], ["Al", 0.4803, 0.7446, 0.7619], ["Ga", 0.493, 0.4685, 0.679], ["Ga", 0.2991, 0.9696, 0.6673], ["O", 0.2962, 0.1436, 0.6446], ["O", 0.0676, 0.568, 0.7539], ["O", 0.199, 0.1686, 0.9103], ["Ga", 0.2799, 0.4653, 0.7155], ["O", 0.0109, 0.3342, 0.7989], ["Ga", 0.6728, 0.1606, 0.6633], ["Al", 0.8157, 0.8733, 0.7601], ["O", 0.6431, 0.4487, 0.8073], ["Al", 0.0001, 0.3353, 0.6682], ["O", 0.0785, 0.7988, 0.7425], ["O", 0.7081, 0.9907, 0.8549], ["Al", 0.985, 0.656, 0.9469], ["N", 0.4908, 0.9988, 0.9599], ["O", 0.5138, 0.4037, 0.7468], ["O", 0.8073, 0.4671, 0.7459], ["Al", 0.8609, 0.7365, 0.892], ["O", 0.8508, 0.2, 0.7439], ["N", 0.3279, 0.3134, 0.6981], ["Ga", 0.8405, 0.1707, 0.7857], ["O", 0.8216, 0.8618, 0.6879], ["O", 0.3369, 0.1681, 0.9639], ["O", 0.0358, 0.5065, 0.8515], ["Al", 0.1007, 0.6567, 0.8248], ["Al", 0.8442, 0.0012, 0.6611], ["O", 0.3609, 0.2739, 0.8011], ["O", 0.8448, 0.1387, 0.9622], ["Al", 0.9974, 0.1817, 0.7292], ["Al", 0.0542, 0.0933, 0.8818], ["O", 0.6372, 0.0471, 0.9052], ["Ga", 0.6296, 0.8097, 0.6985], ["O", 0.916, 0.0882, 0.9075], ["N", 0.6782, 0.8446, 0.959], ["O", 0.3315, 0.6468, 0.9635], ["Ga", 0.1114, 0.6573, 0.7155], ["O", 0.0079, 0.1749, 0.6897], ["O", 0.3703, 0.454, 0.9133], ["O", 0.8066, 0.3193, 0.691], ["O", 0.1445, 0.8308, 0.8394], ["O", 0.6855, 0.3387, 0.644], ["Al", 0.9491, 0.6383, 0.7624], ["Al", 0.8308, 0.4998, 0.6676], ["Ga", 0.5016, 0.9906, 0.7875], ["Ga", 0.6137, 0.2668, 0.8174], ["N", 0.9972, 0.4953, 0.6462], ["O", 0.5066, 0.8227, 0.8001], ["O", 0.3573, 0.0201, 0.8045], ["O", 0.4856, 0.6196, 0.6988], ["Al", 0.5564, 0.9032, 0.9368], ["Al", 0.2553, 0.0915, 0.7862], ["O", 0.6678, 0.6234, 0.9047], ["Ga", 0.8899, 0.4852, 0.8784], ["N", 0.1351, 0.4911, 0.6956]]}, "definitions": "The barrier for holes is the channel's valence edge less the insulator's, and that for electrons is the insulator's conduction edge less the channel's. By our own rule, the glass's valence edge passes over one filled level for every 20 anions, which in oxides usually puts it 0.2 to 0.7 eV under the highest, and with nitrogen can put it further. Its conduction edge passes over up to as many empty levels that are spread over fewer than ten atoms.", "run_times": ["r²SCAN and HSE06 on the channel's crystal (8 atoms): 8 s on 16 vCPUs (Intel Xeon).", "melt, quench and vibrations of the glass with PET-MAD, 6 runs (124 atoms): 2,344 to 2,467 s each on 4 vCPUs (AMD EPYC).", "r²SCAN relaxation of the glass in the DFT code, 6 runs (124 atoms): 138 to 359 s each on 16 vCPUs (AMD EPYC).", "levels of the glass in the DFT code, once with HSE06 and twice with dielectric-dependent PBE0, 6 runs (124 atoms): 211 to 644 s each on 16 vCPUs (AMD EPYC, Intel Xeon).", "melt and quench of the insulator on the channel with PET-MAD, 10 runs (301 atoms): 764 to 3,378 s each on 16 vCPUs (AMD EPYC, Intel Xeon).", "r²SCAN relaxation of the stack in the DFT code, 10 runs (397 atoms): 157 to 573 s each on 16 vCPUs (AMD EPYC, Intel Xeon)."]}